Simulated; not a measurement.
{"formula": "EuNi2Sb2", "space_group": "I4/mmm", "property": "magnetic ground state among collinear orders", "method": {"name": "r²SCAN", "program": "dft", "known_error": "On compounds whose moments are Eu's in our tests, it told rightly whether a magnet has a net moment or is an antiferromagnet in 40 of 65, gave a net moment to 25 of the 51 antiferromagnets, and gave moments to all 6 that have no magnetic order. Its competing phases and elements may have used one too. Put on one zero, their energies agreed within 0.13 meV per atom in nine of ten, but about one magnetic run in fifty ended in another state."}, "notes": ["The moments are spins alone, and a site's is that within a sphere whose radius is about 0.4 of its atom's shortest bond.", "The values with spin–orbit coupling rest on a further run, with no atom moved and the spins started along c. All the others leave it out.", "A real form can lie above another if it is made at high pressure or temperature. DFT can also misrank two forms, as r²SCAN puts rutile above anatase, and hcp Co above bcc.", "r²SCAN puts Eu's filled 4f levels too high, which narrows the gap of a compound of divalent Eu or closes it, and its volume can be 5% too small.", "r²SCAN can choose the wrong magnetic order in a metal."], "caution": "Some of these results are doubtful; see the notes after them.", "values": {"magnetic_order": "antiferromagnetic", "kind_of_order_is_decided_in_this_method": true, "net_moment_μB_per_formula_unit": 0.0, "site_moments_μB": {"Eu": [6.84, -6.84]}, "with_spin_orbit": {"sizes_of_spin_moments_μB": {"Eu": 6.8}}, "without_it_on_the_same_k_points": {"sizes_of_spin_moments_μB": {"Eu": 6.84}}, "list_of_orders": [{"order": "the ground state's order (spins opposed in none of the Eu–Eu pairs at 4.38 Å and 2/3 at 6.19 Å)", "energy_meV_per_magnetic_atom": -10.5}, {"order": "spins opposed in all of the Eu–Eu pairs at 4.38 Å and 1/3 at 6.19 Å", "energy_meV_per_magnetic_atom": -9.7}, {"order": "spins opposed in half of the Eu–Eu pairs at 4.38 Å and 2/3 at 6.19 Å", "energy_meV_per_magnetic_atom": -5.2}, {"order": "parallel spins", "energy_meV_per_magnetic_atom": 0}]}, "structure": {"cell": {"a": 4.378, "c": 10.713}, "sites": [["Eu", "2a", 0, 0, 0], ["Ni", "4d", 0, 0.5, 0.25], ["Sb", "4e", 0, 0, 0.3621]], "relaxed_in": "r²SCAN", "starting_structure": "a calculated one from the Materials Project"}, "ground_state": {"method": "r²SCAN", "program": "dft", "energy_above_hull_meV_per_atom": 24}, "notes_on_the_results": {"notes": ["By their coarse meshes of k-points, the list's energies can be several meV off.", "The crystal lies 24 meV per atom above another structure of this formula, one built by analogy with a form of PrNi₂Sb₂, in space group P4/nmm.", "Spins are parallel out to 4.38 Å, and opposed in 2/3 of the Eu–Eu pairs at 6.19 Å and in 4/5 at 8.75 Å. The spins form alternating (001) layers, 5.4 Å apart.", "This is the lowest state found from four collinear starts. The list's distances and energies, per Eu, are from rougher runs with fewer k-points, on the structure relaxed from parallel spins. With the full k-points, and relaxed only where that promised a gain, this state lies 6.8 meV per Eu below parallel spins. Relaxing this order promised next to no gain, so its structure is the one to which the parallel start relaxed.", "Spin–orbit coupling takes the ground state's density of states at the Fermi level from 0.56 to 0.68 per eV per atom."]}}